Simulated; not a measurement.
{"formula": "Mn3FeN", "space_group": "Pm-3m", "property": "optical response and colour of a metal", "method": {"name": "r²SCAN", "program": "dft", "known_error": "In our tests on 21 metals, its reflectance near 633 nm missed the measured one by 4 percentage points in the median, but by 19 to 28 in copper, TiN and AuAl₂, and in an earlier test by 38 in VN."}, "notes": ["The spectrum is that of independent particles, without local fields or spin–orbit coupling. The free electrons' damping isn't calculated, but taken as 0.1 eV. The transitions between bands are smeared by 0.1 eV, and their lifetimes, which would smooth peaks and dips, are left out.", "A reflectance is a flat surface's at normal incidence, and the colour is that of its mirror reflection in daylight. They and ε are means over polarisations. The film is free-standing and has that mean ε, and the sunlight is AM1.5G. The sphere is far smaller than the wavelength, and a value for a range is a mean over photon energy.", "These are the figures of the magnetic order that is given, and can change much with that order. The plasma energy and colour can be far off if the moments are false. Its magnetic order, with its orbitals, has less symmetry than the structure, and so adds to any difference between polarisations. Domains, or warmth, would average that part out.", "The lowest plasmon is taken as the first energy at which ε₁ rises through zero with an ε₂ under 2, or under 5 if that zero is sharp. The strongest peak of energy loss can lie far higher. Over 8 eV ε₁ often grazes zero, so the plasmon can be many eV wide, and another zero could have counted. Its energy hasn't been tested against measurement.", "The remaining notes are on the crystal's structure and ground state.", "A non-collinear magnetic order, of which none was calculated, may be lower.", "r²SCAN can give a metal moments that are too large, or that the real one lacks, and can choose the wrong order.", "r²SCAN's large moments on Mn made several metals' volumes over 5% too large in our tests.", "r²SCAN puts the magnetic metals Cr, Fe and Co too low in energy beside many of their compounds, so this crystal's energy above the hull may be too high."], "caution": "The crystal's structure or ground state is in some doubt; see the notes after the results.", "structure": {"cell": {"a": 3.914}, "sites": [["Mn", "3c", 0, 0.5, 0.5], ["Fe", "1a", 0, 0, 0], ["N", "1b", 0.5, 0.5, 0.5]], "relaxed_in": "r²SCAN", "starting_structure": "a calculated one from the Alexandria database"}, "values": {"unscreened_plasma_energy_of_free_electrons_eV": 2.46, "lowest_plasmon_eV": 12.23, "interband_onset_eV": null, "reflectance_percent": {"450 nm": 49, "550 nm": 48, "633 nm": 49, "650 nm": 48}, "permittivity_at_633_nm": {"ε1": 3.4, "ε2": 18}, "interband_ε2": {"0.5 eV": 46, "0.75 eV": 42, "1 eV": 33, "1.25 eV": 30, "1.5 eV": 22, "2 eV": 18, "3 eV": 13, "5 eV": 7.1}, "colour_CIELAB": {"L*": 75, "a*": 2, "b*": 1, "C*": 2}, "sunlight_absorbed_by_an_opaque_piece_percent": 47, "daylight_through_a_10_nm_film_percent": 27, "width_of_hyperbolic_range_eV": null, "absorption_of_a_small_sphere_in_water_um2_per_um3": {"400 to 700 nm": 16, "700 to 1350 nm": 5.6}, "mean_interband_ε2_from_800_to_2500_nm": 34}, "ground_state": {"method": "r²SCAN", "program": "dft", "energy_above_hull_meV_per_atom": 50, "magnetic_order": "antiferromagnetic"}, "notes_on_the_results": {"notes": ["The mean ε₁ first rises through zero at 0.33 eV, but with an ε₂ of 67 that is too damped to count as a plasmon. The lowest zero that is sharp, or has little loss, is the plasmon at 12.23 eV.", "The mean ε₂ of the transitions between bands is already over 1 at 0.3 eV, the lowest energy that is looked at, so no onset is given. A clear window, in which it stays under 1 just above the plasmon, is looked for only where the plasmon lies under 5 eV.", "At 633 nm, depending on the polarisation, the reflectance runs from 44 to 51%, a contrast of 7 points.", "The absorption of a small sphere of it in water has no strong, clear peak between 0.5 and 5 eV, but rises to 66 μm² per μm³ by 5 eV. The sphere's plasmon needs ε₁ near −3.5 and a small ε₂.", "From 2.68 eV to 3.36 eV, ε₁ is negative for one polarisation and positive for another, and that is the widest of several such stretches. But to count as hyperbolic it has to be larger in size than ε₂ in both, and no such range is 0.05 eV wide. Within that stretch it comes nearest at 3.08 eV, where ε is −1.8 + 11i along a and 2.0 + 12i along c.", "The order of its spins splits polarisations that the structure makes alike, so its contrast between polarisations and any hyperbolic range may owe something to that order, and aren't given as values.", "The remaining notes are on the crystal's structure and ground state.", "In its magnetic order, a distortion strains the crystal by up to 0.7% and shifts atoms by up to 0.03 Å, which is averaged out in the structure that is given."]}, "run_times": {"this_property": ["r²SCAN single point with independent-particle optics (10 atoms, 810 k-points, 405-point k-mesh for the optics, 147 bands, k·p interpolation between the k-points, spin-polarised): 2.4 min on 16 vCPUs (Intel Xeon)."]}}